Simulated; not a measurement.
{"formula": "Sc9HfIn2", "space_group": "P4/mmm", "property": "relaxed structure and formation energy", "method": {"name": "r²SCAN", "program": "dft", "known_error": "On alloys and other crystals with few anions or none in our tests, it missed measured formation enthalpies by 0.05 eV per atom and volumes by 1.5% on average. Its competing phases and elements may have used any of our builds. Put on one zero, their energies agreed within 0.13 meV per atom in nine of ten, but about one magnetic run in fifty ended in another state."}, "notes": ["A learned potential took the relaxation's first steps, and DFT finished it. No distortion of lower symmetry was looked for, except any that an order of spins or orbitals brings, so the crystal may be unstable against one.", "The values with spin–orbit coupling rest on a further run, with no atom moved and the spins started along c. All the others leave it out.", "The hull is built from a list of measured and predicted phases of these elements, in the same method. Most of those were relaxed by a learned potential and then loosely by DFT, which in a few left the potential's cell as it was.", "In our tests the cohesive energies of 22 transition metals missed by 0.4 eV per atom on average, and a compound carries its elements' errors in proportion.", "The states at the Fermi level are averaged over about 0.1 eV.", "A label such as Sc1 counts that element's sites, in the structure's order.", "The formation energy is relative to hcp Sc (ferromagnetic in r²SCAN, unlike the real metal; the moments lower that metal by about 40 meV per Sc atom), hcp Hf and tetragonal In.", "Our list of phases has no other structure of this formula, so none was compared.", "r²SCAN can give a metal moments that are too large, or that the real one lacks, and can choose the wrong order."], "structure": {"cell": {"a": 4.545, "c": 13.637}, "sites": [["Sc", "1a", 0, 0, 0], ["Sc", "2e", 0, 0.5, 0.5], ["Sc", "2g", 0, 0, 0.3381], ["Sc", "4i", 0, 0.5, 0.1666], ["Hf", "1c", 0.5, 0.5, 0], ["In", "2h", 0.5, 0.5, 0.3347]], "relaxed_in": "r²SCAN", "before_relaxation": {"source": "a calculated one from the Alexandria database", "space_group": "P4/mmm", "cell": {"a": 4.518, "c": 13.702}, "sites": [["Sc", "1a", 0, 0, 0], ["Sc", "2e", 0, 0.5, 0.5], ["Sc", "2g", 0, 0, 0.3367], ["Sc", "4i", 0, 0.5, 0.1649], ["Hf", "1c", 0.5, 0.5, 0], ["In", "2h", 0.5, 0.5, 0.3349]]}}, "values": {"formation_energy_eV_per_atom": -0.203, "energy_above_hull_meV_per_atom": 52, "cohesive_energy_eV_per_atom": 4.15, "band_gap_eV": 0.0, "states_at_fermi_level_per_eV_per_atom": 0.74, "unenhanced_sommerfeld_coefficient_mJ_per_K2_per_mol_of_atoms": 1.74, "density_g_per_cm3": 4.79, "volume_Å3_per_atom": 23.48, "magnetic_order": "ferromagnetic", "kind_of_order_is_decided_in_this_method": true, "net_moment_μB_per_formula_unit": 3.75, "formation_energy_with_spin_orbit_eV_per_atom": -0.205, "band_gap_with_spin_orbit_eV": 0.0, "states_at_fermi_level_with_spin_orbit_per_eV_per_atom": 0.77, "dimensions_of_bonding": 3, "is_polar": false, "nearest_neighbours_Å": {"Sc–Sc": 3.17, "Sc–In": 3.2, "Sc–Hf": 3.21}, "neighbours": {"Sc1": "8 Sc at 3.21 Å and 4 Hf at 3.21 Å [cuboctahedron]", "Sc2": "8 Sc (4 at 3.17 and 4 at 3.21 Å) and 4 In at 3.20 Å [cuboctahedron]", "Sc3": "8 Sc (4 at 3.17 and 4 at 3.26 Å) and 4 In at 3.21 Å [cuboctahedron]", "Sc4": "8 Sc (6 at 3.21 and 2 at 3.26 Å), 2 Hf at 3.21 Å and 2 In at 3.23 Å [cuboctahedron]", "Hf": "12 Sc at 3.21 Å [cuboctahedron]", "In": "12 Sc (4 at 3.20, 4 at 3.21 and 4 at 3.23 Å) [cuboctahedron]"}, "lowest_mixture_of_other_formulas": [{"formula": "Sc3In", "space_group": "P6_3/mmc", "share_of_atoms": 0.667, "formation_energy_eV_per_atom": -0.382, "structure_is_from": "the Materials Project"}, {"formula": "Sc", "share_of_atoms": 0.233}, {"formula": "ScHf5", "space_group": "P-62m", "share_of_atoms": 0.1, "formation_energy_eV_per_atom": -0.006, "structure_is_from": "the Materials Project"}], "energy_above_that_mixture_meV_per_atom": 52}, "run_times": {"relaxation_and_ground_state": ["The learned potential PET-MAD, first guess at the structure, which DFT may not use (12 atoms): 12 s on 4 vCPUs (AMD EPYC).", "r²SCAN single point, 39 runs (12 atoms): from 14 s (144 k-points, light settings) to 1.9 min (144 k-points, spin-polarised, light settings) on 4 vCPUs (AMD EPYC), summing to 34 min.", "r²SCAN single point, 35 runs (spin-polarised): from 13 s (12 atoms, 144 k-points, light settings) to 81 s (24 atoms, 72 k-points, light settings) on 16 vCPUs (AMD EPYC), summing to 19 min.", "r²SCAN relaxation (12 atoms, 144 k-points, spin-polarised, 5 steps): 24 s on 16 vCPUs (AMD EPYC).", "r²SCAN single point, 6 runs (12 atoms, 144 k-points, spin-polarised, light settings): 93 s to 11 min each on 4 vCPUs (AMD EPYC), summing to 35 min.", "r²SCAN single point, 8 runs (12 atoms, 144 k-points, spin-polarised, light settings): 38 s to 3.5 min each on 16 vCPUs (AMD EPYC), summing to 18 min.", "r²SCAN single point with band energies (12 atoms, 324 k-points, bands at 102 k-points, spin-polarised): 33 s on 16 vCPUs (AMD EPYC).", "r²SCAN single point with density of states (12 atoms, 147 k-points, 1,176-point k-mesh for the density of states, spin-polarised): 26 s on 16 vCPUs (AMD EPYC).", "r²SCAN+SOC single point with density of states (12 atoms, 147 k-points, 1,176-point k-mesh for the density of states): 87 s on 16 vCPUs (AMD EPYC).", "Together these used 15 vCPU-hours."]}}